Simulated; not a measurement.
{"formula": "BaPtGe3", "space_group": "I4mm", "property": "electron–phonon coupling and superconductivity", "method": {"name": "Harmonic phonons and their coupling to the electrons by linear response in r²SCAN, without spin–orbit coupling, and then the isotropic Eliashberg equations, with an assumed μ* of 0.13, the conventional value (arXiv:cond-mat/9604124), which we take at the phonons' root mean square energy", "program": "dft", "known_error": "In our tests on 39 superconductors it gave 0.3 to 5.5 times the measured transition temperature, and typically 1.3 times, on 20 its λ was typically 1.5 times the value inferred from experiment, and a few metals that hardly superconduct, or don't, got transitions of up to 12 K."}, "notes": ["The mesh of phonons stands for a supercell 13 Å wide. The electrons' smearing of 0.4 eV, with which the phonons were calculated, can hide a weak charge-density wave. For the sums over the Fermi surface, the phonons and their coupling were interpolated onto a much denser mesh.", "Spin–orbit coupling is left out, which may matter with Pt.", "A transition temperature of zero means that none was found down to 0.1 K.", "Our own script gets the gap at 0 K, which is Δ and not 2Δ, from the isotropic transition by Mitrović's fit, the coherence length from that gap, and the penetration depth from λ and the plasma energy, as means over directions for a crystal without defects."], "caution": "Some of these results are doubtful; see the notes after them.", "values": {"electron_phonon_coupling_lambda": 0.4, "lambda_by_the_element_that_moves": {"Ba": 0.08, "Pt": 0.08, "Ge": 0.25}, "three_lowest_branches_share_of_lambda_percent": 23, "most_strongly_coupled_share_of_the_zone_that_gives_half_of_lambda_percent": 42, "superconducting_temperature_K": 0.27, "superconducting_temperature_at_other_mu_star_K": {"0.10": 0.64, "0.16": 0}, "superconducting_temperature_anisotropic_K": 0.28, "superconducting_temperature_by_mcmillans_formula_K": 0.31, "superconducting_temperature_by_allen_and_dynes_formula_K": 0.31, "superconducting_gap_meV": 0.041, "london_penetration_depth_nm": 50, "coherence_length_nm": 2900, "sommerfeld_coefficient_with_phonon_enhancement_mJ_per_K2_per_mol_of_formula_units": 4.9, "states_of_both_spins_at_fermi_level_per_eV_per_atom": 0.3, "plasma_energy_eV": 4.7, "root_mean_square_fermi_speed_1e6_m_per_s": 0.78, "coupling_weighted_logarithmic_mean_phonon_energy_meV": 14, "coupling_weighted_root_mean_square_phonon_energy_meV": 16, "lambda_times_mean_square_phonon_energy_meV2": 110, "phonon_energy_below_which_half_of_lambda_lies_meV": 16, "highest_phonon_energy_meV": 28}, "structure": {"cell": {"a": 4.588, "c": 10.292}, "sites": [["Ba", "2a", 0, 0, 0], ["Pt", "2a", 0, 0, 0.3507], ["Ge", "2a", 0, 0, 0.5993], ["Ge", "4b", 0, 0.5, 0.2453]], "relaxed_in": "r²SCAN", "starting_structure": "a measured one from the Crystallography Open Database"}, "ground_state": {"method": "r²SCAN", "program": "dft", "energy_above_hull_meV_per_atom": 0, "magnetic_order": "none"}, "notes_on_the_results": {"notes": ["The anisotropic transition temperature is from equations that let the gap vary over the Fermi surface, and follow the density of states away from the Fermi level. At a quarter of that temperature, the middle 90% of the states at the Fermi level have gaps of 0.036 to 0.050 meV, a spread of 32% of their mean. With a transition under 1 K, that spread is unsure, and isn't among the values.", "With an eighth of the points on the mesh for the Fermi surface, λ comes out 2% higher, and the transition within 0.1 K. The full mesh's density of states is within 3% of the converged one. The phonons' own mesh wasn't refined. At q = (0.5, 0, 0.5) in the reciprocal axes of the cell that is given, where a distortion would double the primitive cell, the phonons are merely interpolated, so an instability there could be missed."]}, "run_times": {"this_property": ["r²SCAN single point, 2 runs (5 atoms): 4 s (75 k-points) and 21 s (864 k-points) on 4 vCPUs (Intel Xeon Platinum 8488C).", "r²SCAN relaxation (5 atoms, 400 k-points, 2 steps): 7 s on 4 vCPUs (Intel Xeon 6975P-C).", "r²SCAN DFPT electron–phonon coupling with its ground state, Boltzmann resistivity and Eliashberg equations (5 atoms, 432 k-points, 16-point q-mesh, 8,192-point fine k- and q-mesh): 42 min on 60 vCPUs (Intel Xeon).", "Together these used 42 vCPU-hours."]}}